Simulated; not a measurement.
{"material": "amorphous SiO₂/largely crystalline HfO₂ with an oxide layer of 50% Sn and 50% Zr", "family": "dipole layers between amorphous silica and largely crystalline hafnia", "design": {"dopant": "Zr", "codopant": "Sn", "share": 50}, "added_cations_1e14_per_cm2": {"Sn": 3.63, "Zr": 3.63}, "method": "Learned potentials made this structure. NEP89 quenched the two films, and PET-MAD relaxed them, and then, with every mass set to 25 u, melted the middle of the stack at 5000 K, held it at 3200 K for 4.5 ps, cooled it to 1400 K in 9 ps and then to 100 K, and relaxed it. r²SCAN at 500 eV (PAW, Γ point, dipole correction) then relaxed it for up to 12 steps, towards 0.12 eV/Å. Atoms tagged 0 stayed where the potentials put them, and those tagged 2 moved as one body. The undoped stacks' and crystalline oxides' values were calculated beforehand in the DFT code, with the same PAW files. A threshold shift is the vacuum step of a blank, which is the same stack with a layer of HfO₂, less this stack's.", "check_against_measurements": "This method missed its check: for six elements, differences between mean shifts were 0.32 V off, where 0.25 was allowed and predicting no change gives 0.44. That supports a large change's direction, and not its size. The other quantities are unchecked. No measured shift was compared for Sn. No measured shift was compared for Zr.", "limits": "There is no silicon channel, gate metal or fixed charge, and the layer was put at the interface by hand. The potentials have no explicit long-range electrostatics. PET-MAD's energies favour large dipoles more than r²SCAN's do, so it probably exaggerates differences between layers. The slab's free faces can set its gap. The melt's height is fixed by an assumed volume for each oxide, which the added thickness mostly repeats.", "note": "This is one small glass. Its step scatters from glass to glass by 0.6 to 1.2 V, depending on the layer, so only the mean of many is a prediction. A state's shares are as the DFT code divides it among the atoms, and another division would give other shares.", "zero_of_the_shifts": "The blank only adds HfO₂ to HfO₂, which should shift nothing, yet its vacuum step lies 0.26 ± 0.05 V from that of the stack with no layer, for an unknown cause. So the zero of these shifts is unsure by about that much, and those from the blank were mostly more negative than the measured ones. This layer's mean shift is negative from the blank and positive from the stack with no layer, so the calculation doesn't show which way it moves a threshold.", "threshold_shift_of_all_cells_V": {"mean": -0.092, "standard_error": 0.066, "cells": 121, "mean_from_the_stack_with_no_layer": 0.193}, "r2SCAN": {"vacuum_step_hafnia_less_silica_eV": -1.435, "slab_gap_eV": 3.442, "highest_filled_state_shares": {"Si": 0.0, "O": 0.96, "Hf": 0.03, "Zr": 0.01, "Sn": 0.0}, "lowest_empty_state_shares": {"Si": 0.03, "O": 0.55, "Hf": 0.03, "Zr": 0.04, "Sn": 0.35}, "threshold_shift_V": 0.814, "largest_force_left_eV_per_angstrom": 0.107, "dopants": {"Sn": {"effective_coordination_number": 4.85, "oxygen_bond_angstrom": 2.027, "share_of_its_oxygens_on_Si": 0.39, "share_of_its_oxygens_on_Hf": 0.39}, "Zr": {"effective_coordination_number": 5.25, "oxygen_bond_angstrom": 2.096, "share_of_its_oxygens_on_Si": 0.23, "share_of_its_oxygens_on_Hf": 0.64}}, "Si_O_Si_bridges": 42, "oxygens_on_one_Si": 12, "O_O_bonds": 0}, "structure_from_the_learned_potentials": {"cell_angstrom": [10.5, 10.5, 30.0], "elements": "Si O O Si Si O O O O Si O O O Si O Si O Si O O O O Si O Si Si Si Si O O Si O O O Si Si Si Si O O O O Si O O O Si O O O O O O O O Si O O O O O O O O O Si O Si O Si O Si O O O Hf O O Hf O Hf Hf Hf O O Hf Hf O Hf O O O Hf O Hf O O O O O Hf Hf O O Hf O Hf O O O O O O Hf Hf O O Hf O O O O O Hf O Hf O O O Hf O Hf O O O Hf Hf O O Hf O O O O O O Zr Zr O O O O O O O Zr O Sn Zr O Sn Sn O O O O Sn O", "tags": "011110101110101011011100011100110011010010000101001111111101111000100001212211212121211222211211112122212211112111122122121122222212211212112121111111111111111111111111", "positions_angstrom": [[6.169, 8.598, 8.829], [9.538, 9.549, 12.323], [9.986, 3.184, 9.983], [8.669, 0.361, 11.838], [8.082, 3.09, 13.071], [3.147, 6.063, 7.07], [2.942, 5.835, 11.514], [7.966, 6.501, 6.326], [5.629, 8.141, 10.296], [6.67, 9.643, 13.417], [6.519, 2.851, 13.373], [3.481, 0.656, 8.489], [4.368, 4.395, 16.204], [1.668, 5.991, 7.76], [5.323, 10.343, 13.908], [1.436, 3.488, 6.46], [1.251, 7.748, 11.725], [0.411, 9.119, 11.487], [7.749, 8.847, 9.02], [0.642, 5.186, 14.572], [5.022, 1.357, 10.48], [2.431, 9.231, 16.901], [9.06, 3.06, 6.806], [9.16, 4.525, 7.45], [2.323, 1.757, 8.677], [10.022, 4.093, 11.306], [4.307, 5.81, 15.418], [1.59, 6.413, 10.846], [2.502, 4.258, 5.447], [5.231, 5.897, 5.67], [8.838, 7.895, 9.716], [8.456, 4.098, 11.819], [0.892, 1.212, 9.198], [1.892, 6.64, 9.239], [6.472, 7.382, 11.488], [0.061, 3.745, 14.137], [6.396, 6.218, 6.813], [2.27, 8.271, 15.645], [6.425, 4.864, 7.751], [9.197, 1.808, 7.84], [8.923, 3.727, 14.296], [5.918, 7.503, 7.669], [6.14, 3.351, 7.174], [2.119, 2.193, 7.124], [5.834, 2.175, 8.243], [2.844, 2.701, 9.928], [3.899, 4.96, 6.097], [1.378, 10.342, 11.937], [10.445, 3.09, 5.866], [4.702, 3.563, 6.424], [9.676, 4.528, 17.03], [3.478, 1.644, 12.538], [0.254, 5.485, 10.934], [0.417, 3.498, 12.549], [5.677, 6.006, 11.714], [3.909, 2.368, 11.133], [4.49, 3.776, 11.669], [8.993, 0.761, 10.299], [7.493, 2.953, 6.291], [4.216, 5.451, 13.819], [8.03, 7.239, 10.992], [10.191, 8.739, 10.048], [0.692, 2.541, 15.02], [9.209, 6.753, 8.657], [0.376, 6.528, 6.839], [5.028, 0.92, 8.908], [6.469, 8.106, 12.955], [9.854, 1.72, 9.322], [5.696, 10.062, 8.408], [9.309, 6.097, 7.209], [1.32, 4.409, 7.82], [4.31, 5.297, 12.201], [7.355, 10.127, 22.735], [2.925, 6.735, 15.786], [2.101, 2.392, 24.5], [5.605, 3.763, 23.025], [5.571, 3.516, 20.862], [0.23, 10.34, 14.765], [3.857, 6.347, 24.128], [2.038, 6.212, 20.653], [2.105, 3.762, 23.028], [5.553, 9.992, 19.145], [9.104, 9.014, 23.028], [7.282, 0.826, 18.696], [5.607, 5.202, 24.551], [7.333, 2.159, 20.408], [0.461, 7.514, 20.356], [7.353, 7.602, 22.544], [0.357, 6.348, 24.128], [0.352, 7.6, 22.543], [9.104, 7.643, 24.501], [5.631, 8.737, 20.864], [2.128, 10.312, 18.524], [5.606, 10.452, 24.551], [2.174, 4.794, 19.188], [2.607, 9.12, 14.32], [9.124, 6.271, 20.236], [9.049, 3.501, 20.836], [2.102, 7.642, 24.503], [0.062, 0.989, 18.64], [2.104, 9.012, 23.029], [7.356, 6.348, 24.127], [3.849, 7.6, 22.544], [9.036, 0.962, 20.646], [0.355, 1.099, 24.126], [0.355, 10.126, 22.737], [0.32, 2.074, 20.451], [5.6, 0.97, 20.632], [2.117, 0.983, 20.33], [8.505, 7.352, 15.975], [0.351, 2.35, 22.541], [2.16, 3.488, 20.843], [0.304, 3.521, 19.04], [0.205, 2.53, 17.039], [7.364, 7.366, 20.465], [9.105, 10.452, 24.551], [3.848, 2.35, 22.542], [5.541, 4.872, 19.26], [0.356, 4.878, 22.738], [2.105, 10.451, 24.552], [2.088, 8.68, 20.966], [5.602, 2.393, 24.497], [8.838, 1.954, 16.609], [3.764, 7.477, 20.45], [2.108, 5.2, 24.553], [3.855, 1.099, 24.126], [9.102, 2.393, 24.497], [3.855, 4.877, 22.738], [5.602, 7.643, 24.499], [9.105, 3.764, 23.025], [8.865, 9.826, 17.123], [7.356, 1.1, 24.124], [3.854, 10.126, 22.738], [0.434, 9.004, 18.978], [0.668, 7.726, 15.734], [5.604, 9.014, 23.027], [3.862, 2.078, 20.4], [7.35, 2.352, 22.541], [5.662, 6.21, 20.715], [9.138, 10.014, 19.162], [9.106, 5.202, 24.551], [9.126, 8.726, 20.876], [7.356, 4.879, 22.735], [0.72, 6.21, 18.487], [1.876, 4.149, 17.138], [4.125, 0.957, 18.515], [1.865, 0.42, 13.844], [7.327, 0.754, 16.586], [5.651, 1.864, 16.058], [1.998, 1.507, 17.298], [3.919, 3.485, 18.861], [7.024, 6.192, 18.47], [7.145, 10.389, 12.041], [3.265, 1.655, 15.029], [5.54, 6.752, 15.839], [9.032, 4.705, 18.968], [7.729, 9.877, 14.69], [0.715, 5.753, 16.454], [3.714, 2.538, 16.865], [5.993, 9.501, 17.095], [9.508, 8.982, 15.447], [6.85, 7.676, 16.995], [3.784, 8.977, 19.101], [7.27, 3.638, 18.936], [7.389, 8.701, 18.986], [8.84, 1.662, 12.768], [4.997, 1.77, 14.036], [3.86, 6.025, 18.907]]}, "structure_after_r2SCAN": {"cell_angstrom": [10.5, 10.5, 30.0], "elements": "Si O O Si Si O O O O Si O O O Si O Si O Si O O O O Si O Si Si Si Si O O Si O O O Si Si Si Si O O O O Si O O O Si O O O O O O O O Si O O O O O O O O O Si O Si O Si O Si O O O Hf O O Hf O Hf Hf Hf O O Hf Hf O Hf O O O Hf O Hf O O O O O Hf Hf O O Hf O Hf O O O O O O Hf Hf O O Hf O O O O O Hf O Hf O O O Hf O Hf O O O Hf Hf O O Hf O O O O O O Zr Zr O O O O O O O Zr O Sn Zr O Sn Sn O O O O Sn O", "tags": "011110101110101011011100011100110011010010000101001111111101111000100001212211212121211222211211112122212211112111122122121122222212211212112121111111111111111111111111", "positions_angstrom": [[6.169, 8.598, 8.829], [9.539, 9.512, 12.3], [9.973, 3.211, 9.898], [8.652, 0.309, 11.801], [8.056, 3.054, 13.01], [3.147, 6.063, 7.07], [2.919, 5.794, 11.495], [7.966, 6.501, 6.326], [5.614, 8.134, 10.28], [6.633, 9.583, 13.308], [6.492, 2.843, 13.319], [3.481, 0.656, 8.489], [4.388, 4.288, 16.127], [1.668, 5.991, 7.76], [5.292, 10.305, 13.772], [1.436, 3.488, 6.46], [1.232, 7.727, 11.708], [0.406, 9.097, 11.445], [7.749, 8.847, 9.02], [0.707, 5.058, 14.418], [5.027, 1.345, 10.475], [2.414, 9.105, 16.71], [9.06, 3.06, 6.806], [9.16, 4.525, 7.45], [2.323, 1.757, 8.677], [9.996, 4.08, 11.236], [4.314, 5.7, 15.338], [1.575, 6.395, 10.834], [2.502, 4.258, 5.447], [5.231, 5.897, 5.67], [8.826, 7.884, 9.707], [8.431, 4.046, 11.747], [0.892, 1.212, 9.198], [1.892, 6.64, 9.239], [6.449, 7.338, 11.443], [0.073, 3.637, 14.001], [6.396, 6.218, 6.813], [2.258, 8.139, 15.46], [6.425, 4.864, 7.751], [9.197, 1.808, 7.84], [8.944, 3.686, 14.203], [5.918, 7.503, 7.669], [6.14, 3.351, 7.174], [2.119, 2.193, 7.124], [5.834, 2.175, 8.243], [2.85, 2.721, 9.895], [3.899, 4.96, 6.097], [1.366, 10.331, 11.854], [10.445, 3.09, 5.866], [4.702, 3.563, 6.424], [9.681, 4.396, 16.848], [3.457, 1.614, 12.471], [0.227, 5.486, 10.926], [0.397, 3.391, 12.417], [5.658, 5.957, 11.616], [3.901, 2.355, 11.089], [4.496, 3.742, 11.626], [9.007, 0.752, 10.29], [7.493, 2.953, 6.291], [4.239, 5.36, 13.747], [8.013, 7.212, 10.973], [10.179, 8.728, 10.021], [0.684, 2.41, 14.864], [9.209, 6.753, 8.657], [0.376, 6.528, 6.839], [5.028, 0.92, 8.908], [6.415, 8.036, 12.915], [9.854, 1.72, 9.322], [5.696, 10.062, 8.408], [9.309, 6.097, 7.209], [1.32, 4.409, 7.82], [4.304, 5.257, 12.136], [7.34, 9.94, 22.533], [2.918, 6.612, 15.66], [2.086, 2.204, 24.298], [5.59, 3.575, 22.823], [5.553, 3.343, 20.658], [0.259, 10.246, 14.704], [3.842, 6.159, 23.926], [2.016, 6.041, 20.471], [2.09, 3.574, 22.825], [5.537, 9.829, 18.947], [9.089, 8.826, 22.826], [7.274, 0.653, 18.522], [5.592, 5.014, 24.349], [7.318, 1.983, 20.213], [0.444, 7.345, 20.155], [7.338, 7.414, 22.341], [0.342, 6.161, 23.926], [0.337, 7.413, 22.341], [9.09, 7.455, 24.299], [5.634, 8.555, 20.647], [2.106, 10.156, 18.34], [5.592, 10.264, 24.348], [2.153, 4.631, 19.016], [2.603, 8.997, 14.143], [9.119, 6.091, 20.054], [9.025, 3.332, 20.631], [2.087, 7.454, 24.301], [0.046, 0.83, 18.453], [2.089, 8.825, 22.827], [7.342, 6.16, 23.925], [3.834, 7.413, 22.342], [9.024, 0.791, 20.465], [0.34, 0.911, 23.923], [0.34, 9.938, 22.535], [0.304, 1.908, 20.258], [5.59, 0.791, 20.452], [2.103, 0.82, 20.14], [8.488, 7.231, 15.744], [0.336, 2.162, 22.339], [2.138, 3.312, 20.654], [0.285, 3.366, 18.858], [0.201, 2.384, 16.876], [7.361, 7.186, 20.272], [9.09, 10.264, 24.349], [3.833, 2.162, 22.34], [5.534, 4.706, 19.052], [0.342, 4.69, 22.536], [2.09, 10.263, 24.35], [2.074, 8.508, 20.762], [5.587, 2.205, 24.294], [8.826, 1.821, 16.475], [3.749, 7.31, 20.247], [2.093, 5.012, 24.35], [3.84, 0.911, 23.924], [9.087, 2.205, 24.295], [3.84, 4.689, 22.536], [5.588, 7.455, 24.297], [9.09, 3.576, 22.823], [8.862, 9.675, 16.94], [7.341, 0.912, 23.922], [3.839, 9.938, 22.536], [0.426, 8.852, 18.791], [0.659, 7.597, 15.55], [5.589, 8.826, 22.825], [3.855, 1.902, 20.22], [7.335, 2.165, 22.338], [5.675, 6.023, 20.509], [9.131, 9.857, 18.972], [9.091, 5.014, 24.349], [9.103, 8.552, 20.671], [7.341, 4.691, 22.533], [0.704, 6.079, 18.31], [1.87, 4.025, 16.971], [4.126, 0.806, 18.338], [1.878, 0.339, 13.759], [7.325, 0.625, 16.41], [5.646, 1.754, 15.927], [1.994, 1.379, 17.149], [3.892, 3.334, 18.704], [7.061, 6.007, 18.271], [7.135, 10.287, 11.922], [3.263, 1.559, 14.919], [5.542, 6.64, 15.746], [8.988, 4.55, 18.766], [7.717, 9.817, 14.548], [0.724, 5.632, 16.289], [3.717, 2.405, 16.744], [5.991, 9.365, 16.909], [9.5, 8.862, 15.252], [6.886, 7.549, 16.839], [3.767, 8.822, 18.914], [7.249, 3.455, 18.739], [7.389, 8.508, 18.769], [8.767, 1.594, 12.756], [4.989, 1.723, 13.927], [3.844, 5.867, 18.732]]}, "run_times": ["melt and quench of 2 cells with the learned potential PET-MAD, 64 runs (168 atoms): 2,034 to 7,077 s each on 4 vCPUs (AMD EPYC, Intel Xeon).", "r²SCAN relaxation, 127 runs (168 atoms): 129 to 1,223 s each on 16 vCPUs (AMD EPYC, Intel Xeon).", "HSE06 single point, 4 runs (168 atoms): 592 to 696 s each on 16 vCPUs (AMD EPYC, Intel Xeon)."]}